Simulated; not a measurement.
{"material": "amorphous Sb₁₆As₁₄Se₇₀", "family": "infrared chalcogenide glasses", "design": {"base": "Se", "second": "Sb", "second_percent": 16, "third": "As", "third_percent": 14, "fourth": null, "fourth_percent": 0}, "nominal_atomic_percent": {"As": 14.0, "Sb": 16.0, "Se": 70.0}, "method": "One cell of this glass. A learned potential (a NEP) made a melt of about 100 atoms at 1400 K. The DFT code then cooled it on r²SCAN+rVV10's own forces, from 1200 to 300 K at 14 K/ps under 0.3 GPa, at Γ, with large-core PAW datasets, a cutoff of 300 eV, a smearing of 0.15 eV, steps of 10 fs and a loose convergence of the electrons. It then relaxed the atoms and the volume at 0 K, with its usual datasets. One cell's values scatter about the glass's. The load was chosen to bring six trial glasses near their measured densities when a learned potential cooled them. So fast a quench leaves more disorder than a real glass has, and the composition may really crystallise or unmix. The DFT code calculated the cells in r²SCAN+rVV10 at Γ, without spin. A cell counts as relaxed if no force is over 0.15 eV/Å. A learned potential proposes how the ions follow a strain or a field, and directions in which it slides are pinned. That can leave one cell's modulus a fifth too high. The moduli are Voigt's averages, an upper bound. Neighbours are counted within 0.4 Å of the sum of their covalent radii but not across four-membered rings, and their means are over the atoms. The mean bond length averages each kind of bond's median. The formation energy is from the elements' crystals, in the same build and at the same cutoff but on their own k-meshes, with no correction. The electrons' responses are plain r²SCAN's. ε∞ and the Born charges are by perturbation theory, on a shifted 2×2×2 mesh. The spectrum is the DFT code's, of independent electrons on a 2×2×2 mesh, with the empty bands raised by HSE06's shift. Tauc's line is fitted where α is 100,000 to 400,000 per cm. The index is at 1550 nm, from that spectrum alone. The index leaves out the defects' absorption, below the Tauc gap or under 0.25 eV in r²SCAN. From that cut up to the foot of the range of Tauc's fit, or to 0.2 eV above the cut if that is higher, ε₂ is capped by a curve of Tauc's form, (1 − cut/E)², which is scaled to meet the spectrum there, so that ε₂ falls to zero with no step. That shape is a choice. The cut, and the share of ε₂ that the cap keeps, are the whole glass's. A nearly gapless cell's index can be a fifth from the others'. In plain r²SCAN this cell's gap is 1.30 eV at Γ, but 1.17 eV on the spectrum's mesh, so a gap at Γ overstates its band gap.", "check_against_measurements": "None of these values has been checked against measurements.", "atoms_in_the_cell": {"As": 14, "Sb": 16, "Se": 70}, "density_g_per_cm3": 4.569, "youngs_modulus_gpa": null, "mean_coordination": 2.34, "mean_bond_length_angstrom": 2.49, "formation_energy_ev_per_atom": -0.045, "static_dielectric_constant": 12.928, "refractive_index": 2.833, "tauc_gap_ev": 1.54, "bulk_modulus_gpa": null, "shear_modulus_gpa": null, "electronic_dielectric_constant": 8.128, "hse06_gap_between_levels_at_gamma_ev": 1.781, "failures": [], "structure_relaxed_by_dft": {"cubic_cell_side_angstrom": 14.579, "positions_angstrom": {"As": [[5.166, 14.176, 13.122], [2.194, 7.381, 12.027], [0.954, 6.259, 8.82], [8.678, 9.021, 6.44], [14.212, 3.193, 4.891], [0.61, 1.799, 12.017], [13.527, 5.41, 7.625], [11.409, 5.678, 8.917], [0.205, 13.975, 5.11], [4.042, 5.225, 9.428], [0.836, 10.501, 3.486], [9.605, 2.993, 9.516], [0.314, 4.504, 1.784], [3.357, 12.801, 4.819]], "Sb": [[8.004, 6.622, 13.67], [13.909, 12.713, 8.637], [6.924, 13.468, 10.104], [9.287, 9.628, 12.597], [2.488, 9.343, 10.117], [11.302, 1.88, 1.626], [12.085, 10.576, 4.909], [9.957, 7.301, 3.474], [8.324, 13.748, 2.154], [4.226, 0.437, 7.421], [3.245, 12.516, 8.437], [0.471, 11.67, 14.088], [9.933, 12.493, 7.731], [11.546, 12.749, 12.118], [7.073, 2.542, 0.846], [3.157, 7.191, 5.894]], "Se": [[1.971, 2.926, 0.936], [13.168, 4.201, 13.516], [8.672, 4.967, 6.198], [9.314, 1.181, 11.066], [3.093, 2.976, 9.889], [7.322, 2.178, 12.049], [5.398, 4.531, 0.517], [10.281, 13.81, 3.904], [10.937, 8.171, 5.836], [2.812, 12.856, 2.463], [6.85, 8.74, 12.652], [8.472, 11.459, 9.628], [14.327, 1.148, 3.531], [13.854, 3.124, 8.332], [6.804, 2.331, 3.469], [9.955, 8.045, 14.576], [4.774, 12.05, 10.475], [2.223, 3.243, 13.225], [8.465, 11.255, 1.425], [9.769, 0.31, 0.233], [6.752, 6.289, 1.347], [11.849, 7.542, 10.305], [3.275, 8.477, 3.588], [12.409, 14.242, 10.141], [4.678, 8.244, 9.155], [0.381, 6.123, 11.135], [6.382, 4.726, 9.157], [11.686, 3.788, 10.411], [4.259, 11.993, 13.908], [4.6, 3.592, 5.927], [10.239, 1.88, 7.503], [10.19, 4.231, 1.14], [6.772, 14.384, 6.945], [0.688, 8.623, 8.443], [8.88, 11.252, 5.608], [1.138, 6.648, 1.02], [10.02, 4.816, 4.241], [8.218, 2.715, 6.569], [1.54, 14.382, 8.953], [4.462, 2.734, 3.773], [1.885, 10.997, 5.576], [13.453, 1.831, 13.7], [5.472, 11.667, 4.818], [7.426, 13.401, 12.67], [5.346, 5.815, 5.66], [14.037, 8.856, 4.705], [12.715, 10.531, 11.297], [4.159, 6.059, 11.697], [12.939, 14.14, 6.638], [13.699, 9.633, 13.25], [11.891, 9.785, 2.348], [1.042, 2.783, 6.776], [9.499, 7.9, 10.626], [10.11, 1.583, 3.934], [10.836, 4.263, 13.419], [4.61, 9.101, 6.969], [3.301, 6.805, 1.919], [1.428, 4.459, 3.903], [5.275, 0.611, 0.723], [13.849, 12.44, 3.423], [1.949, 14.548, 12.821], [4.907, 1.489, 9.688], [13.052, 13.299, 14.18], [4.745, 11.711, 1.556], [11.739, 10.759, 8.17], [1.214, 12.557, 11.783], [6.392, 13.854, 4.672], [7.255, 4.413, 11.341], [7.67, 8.121, 4.437], [10.81, 11.412, 1.044]]}}, "notes_on_the_results": {"why_null": "Values of youngs_modulus_gpa, bulk_modulus_gpa and shear_modulus_gpa that aren't known to be sound are left out."}, "run_times": ["melt and quench on a learned NEP in LAMMPS, and an anneal on PET-MAD-S 1.6, of which only 4 hot melts are used here, 6 runs (100 atoms): 1,200 to 1,239 s each on 4 vCPUs (AMD EPYC).", "r²SCAN+rVV10 dynamics in the DFT code, for one of a quench's four stages, 16 runs (100 atoms): 195 to 282 s each on one H100.", "r²SCAN+rVV10 relaxation, 4 runs (100 atoms): 128 to 791 s each on 8 vCPUs (AMD EPYC, Intel Xeon).", "r²SCAN optical spectrum and HSE06 levels in the DFT code, 4 runs (100 atoms): 142 to 424 s each on 16 vCPUs (AMD EPYC, Intel Xeon).", "r²SCAN+rVV10 elastic constants in the DFT code, with the ions' moves proposed by the learned potential PET-MAD-S 1.6, 4 runs (100 atoms): 172 to 596 s each on 16 vCPUs (AMD EPYC, Intel Xeon).", "r²SCAN response to a field in the DFT code, 4 runs (100 atoms): 21 to 24 s each on one H100.", "r²SCAN+rVV10 force constants in the DFT code, along moves proposed by the learned potential PET-MAD-S 1.6, 4 runs (100 atoms): 136 to 163 s each on 16 vCPUs (AMD EPYC)."]}